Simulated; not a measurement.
{"material": "amorphous Si₀.₆Nb₀.₄O₁.₆N₀.₄ on GaN", "family": "amorphous insulators on GaN and silicon carbide", "design": {"channel": "GaN", "host": "Si", "guest": "Nb", "share": 0.4, "nitrogen": 0.2}, "what": "one periodic stack of amorphous Si₀.₆Nb₀.₄O₁.₆N₀.₄ and GaN(0001), with two interfaces", "formula": "Ga120Nb16H18N138O70Si24", "method": "Quenched from the melt with the learned potential PET-MAD, and partly relaxed in r²SCAN with the channel's inner planes held. The barriers use this stack's line-up, HSE06 edges for the channel, and dielectric-dependent PBE0 edges for the vibrating glass. The channel is two mirrored halves, whose backs are capped with hydrogen and face each other across a gap.", "check_against_measurements": {"summary": "Barriers for holes were compared with 18 photoemission values from three groups, mostly of simple oxides on GaN. A change of insulator within one group's values was 0.63 eV off, against 1.03 eV for predicting no change, but among the metal oxides alone it was hardly better than predicting no change. Barriers for electrons failed the same check (1.6 eV off, no better than no change), and oxynitrides, the interface's own dipole and the other properties are unchecked.", "properties": {"barrier for holes": {"bar": "missed, with an error in a change of 0.63 eV, where 0.5 was allowed and predicting no change gives 1.03", "least_change_taken_as_resolved": "0.65 eV"}}, "failed": {"barrier for electrons": "an error in a change of 1.63 eV, against a bar of 0.50 and 1.60 for predicting no change"}}, "known_limit": "Against 12 measured cases on GaN and SiC, ten of this method's conduction edges were within about 0.8 eV, as often high as low. MgO's was about 3 eV too low, and that of an oxide of Al and Ti 1.5 eV too high. So a change in the barrier for electrons between insulators was no better than predicting none.", "caveats": ["By our own rule, a cell is partly crystallised if its cations' strongest Bragg peak is over half a perfect crystal's. Glassy ones have 0.15 to 0.4 of it, and some lie between.", "The hybrid's gaps of these glasses can miss those of real films by about 2 eV either way. Silica's is 9.9 eV against a measured 8.9 (Afanas'ev and Stesmans, 2000), and MgO's barriers on GaN are 2.3 eV for holes and 0.1 for electrons, against a measured 1.2 and 2.8 (Supardan and colleagues, 2019)."], "against_photoemission": "This very pair wasn't compared. In the check's SiO₂ on GaN, the barrier for holes is within 0.1 eV of the median of 2 series of measurements (whose values span 1.2 eV). Nitrogen moves the valence edge, and this design may miss by another amount.", "quench_ps": 13.8, "partly_crystallised": false, "strongest_bragg_peak_of_the_cations": 0.171, "barriers_ev": {"electrons": 1.835, "holes": 0.206}, "r2scan_gap_at_one_k_point_ev": 1.302, "largest_force_left_ev_angstrom": 0.245, "structure_from_learned_potential": {"lattice_angstrom": [[9.567, 5.524, 0.0], [-9.567, 5.524, 0.0], [0.0, 0.0, 48.922]], "sites_fractional": [["Ga", 0.997, 0.5032, 0.5715], ["Ga", 0.1641, 0.8345, 0.5703], ["Ga", 0.0021, 0.004, 0.572], ["Ga", 0.161, 0.3351, 0.5702], ["Ga", 0.3261, 0.6678, 0.5696], ["Ga", 0.3278, 0.1653, 0.5748], ["Ga", 0.4935, 0.5081, 0.5733], ["Ga", 0.6706, 0.8386, 0.5732], ["Ga", 0.4966, 0.9979, 0.5745], ["Ga", 0.6645, 0.3335, 0.5763], ["Ga", 0.8254, 0.6639, 0.5751], ["Ga", 0.8304, 0.1737, 0.5765], ["N", 0.1603, 0.6677, 0.558], ["N", 0.3345, 0.0038, 0.5601], ["N", 0.1657, 0.1683, 0.5596], ["N", 0.3289, 0.5006, 0.5585], ["N", 0.5017, 0.8341, 0.5605], ["N", 0.4971, 0.3375, 0.5637], ["N", 0.6642, 0.6693, 0.5606], ["N", 0.8353, 0.0077, 0.561], ["N", 0.6625, 0.1678, 0.5619], ["N", 0.8261, 0.5001, 0.5603], ["N", 0.9908, 0.8318, 0.5607], ["N", 0.9923, 0.3343, 0.5597], ["Ga", 0.1653, 0.6663, 0.5189], ["Ga", 0.3347, 0.0013, 0.5204], ["Ga", 0.167, 0.1665, 0.5199], ["Ga", 0.3334, 0.4999, 0.5193], ["Ga", 0.5012, 0.8344, 0.5203], ["Ga", 0.5002, 0.3338, 0.5217], ["Ga", 0.6669, 0.6672, 0.5206], ["Ga", 0.8337, 0.0018, 0.5208], ["Ga", 0.6667, 0.1672, 0.5215], ["Ga", 0.8315, 0.4998, 0.5207], ["Ga", 0.9976, 0.8324, 0.5203], ["Ga", 0.9978, 0.3327, 0.5201], ["N", 0.0, 0.5, 0.5073], ["N", 0.1667, 0.8333, 0.5073], ["N", 0.0, 0.0, 0.5073], ["N", 0.1667, 0.3333, 0.5073], ["N", 0.3333, 0.6667, 0.5073], ["N", 0.3333, 0.1667, 0.5073], ["N", 0.5, 0.5, 0.5073], ["N", 0.6667, 0.8333, 0.5073], ["N", 0.5, 0.0, 0.5073], ["N", 0.6667, 0.3333, 0.5073], ["N", 0.8333, 0.6667, 0.5073], ["N", 0.8333, 0.1667, 0.5073], ["Ga", 0.0, 0.5, 0.4673], ["Ga", 0.1667, 0.8333, 0.4673], ["Ga", 0.0, 0.0, 0.4673], ["Ga", 0.1667, 0.3333, 0.4673], ["Ga", 0.3333, 0.6667, 0.4673], ["Ga", 0.3333, 0.1667, 0.4673], ["Ga", 0.5, 0.5, 0.4673], ["Ga", 0.6667, 0.8333, 0.4673], ["Ga", 0.5, 0.0, 0.4673], ["Ga", 0.6667, 0.3333, 0.4673], ["Ga", 0.8333, 0.6667, 0.4673], ["Ga", 0.8333, 0.1667, 0.4673], ["N", 0.1667, 0.6667, 0.4543], ["N", 0.3333, 1.0, 0.4543], ["N", 0.1667, 0.1667, 0.4543], ["N", 0.3333, 0.5, 0.4543], ["N", 0.5, 0.8333, 0.4543], ["N", 0.5, 0.3333, 0.4543], ["N", 0.6667, 0.6667, 0.4543], ["N", 0.8333, 1.0, 0.4543], ["N", 0.6667, 0.1667, 0.4543], ["N", 0.8333, 0.5, 0.4543], ["N", 0.0, 0.8333, 0.4543], ["N", 1.0, 0.3333, 0.4543], ["Ga", 0.1667, 0.6667, 0.4143], ["Ga", 0.3333, 1.0, 0.4143], ["Ga", 0.1667, 0.1667, 0.4143], ["Ga", 0.3333, 0.5, 0.4143], ["Ga", 0.5, 0.8333, 0.4143], ["Ga", 0.5, 0.3333, 0.4143], ["Ga", 0.6667, 0.6667, 0.4143], ["Ga", 0.8333, 1.0, 0.4143], ["Ga", 0.6667, 0.1667, 0.4143], ["Ga", 0.8333, 0.5, 0.4143], ["Ga", 0.0, 0.8333, 0.4143], ["Ga", 1.0, 0.3333, 0.4143], ["N", 0.0, 0.5, 0.4012], ["N", 0.1667, 0.8333, 0.4012], ["N", 0.0, 0.0, 0.4012], ["N", 0.1667, 0.3333, 0.4012], ["N", 0.3333, 0.6667, 0.4012], ["N", 0.3333, 0.1667, 0.4012], ["N", 0.5, 0.5, 0.4012], ["N", 0.6667, 0.8333, 0.4012], ["N", 0.5, 0.0, 0.4012], ["N", 0.6667, 0.3333, 0.4012], ["N", 0.8333, 0.6667, 0.4012], ["N", 0.8333, 0.1667, 0.4012], ["Ga", 0.0, 0.5, 0.3612], ["Ga", 0.1667, 0.8333, 0.3612], ["Ga", 0.0, 0.0, 0.3612], ["Ga", 0.1667, 0.3333, 0.3612], ["Ga", 0.3333, 0.6667, 0.3612], ["Ga", 0.3333, 0.1667, 0.3612], ["Ga", 0.5, 0.5, 0.3612], ["Ga", 0.6667, 0.8333, 0.3612], ["Ga", 0.5, 0.0, 0.3612], ["Ga", 0.6667, 0.3333, 0.3612], ["Ga", 0.8333, 0.6667, 0.3612], ["Ga", 0.8333, 0.1667, 0.3612], ["N", 0.1667, 0.6667, 0.3481], ["N", 0.3333, 1.0, 0.3481], ["N", 0.1667, 0.1667, 0.3481], ["N", 0.3333, 0.5, 0.3481], ["N", 0.5, 0.8333, 0.3481], ["N", 0.5, 0.3333, 0.3481], ["N", 0.6667, 0.6667, 0.3481], ["N", 0.8333, 1.0, 0.3481], ["N", 0.6667, 0.1667, 0.3481], ["N", 0.8333, 0.5, 0.3481], ["N", 0.0, 0.8333, 0.3481], ["N", 1.0, 0.3333, 0.3481], ["H", 0.3333, 1.0, 0.3272], ["H", 0.1667, 0.1667, 0.3272], ["H", 0.3333, 0.5, 0.3272], ["H", 0.5, 0.8333, 0.3272], ["H", 0.6667, 0.6667, 0.3272], ["H", 0.6667, 0.1667, 0.3272], ["H", 0.8333, 0.5, 0.3272], ["H", 0.0, 0.8333, 0.3272], ["H", 1.0, 0.3333, 0.3272], ["Ga", 0.0063, 0.5042, 0.0029], ["Ga", 0.1643, 0.8354, 0.0012], ["Ga", 0.0077, 0.0109, 0.0011], ["Ga", 0.1735, 0.3404, 0.0022], ["Ga", 0.337, 0.6852, 0.0006], ["Ga", 0.3419, 0.175, 0.9981], ["Ga", 0.5002, 0.505, 0.9989], ["Ga", 0.6815, 0.8414, 0.9977], ["Ga", 0.5002, 0.998, 0.9973], ["Ga", 0.6769, 0.3442, 0.0011], ["Ga", 0.8358, 0.6689, 0.0039], ["Ga", 0.8419, 0.1733, 0.0023], ["N", 0.1692, 0.6753, 0.0148], ["N", 0.3367, 0.0048, 0.011], ["N", 0.1777, 0.1755, 0.0133], ["N", 0.3356, 0.5133, 0.0125], ["N", 0.5152, 0.8418, 0.0123], ["N", 0.5073, 0.3409, 0.0127], ["N", 0.6662, 0.6698, 0.0126], ["N", 0.8394, 0.0072, 0.0138], ["N", 0.6686, 0.1673, 0.0119], ["N", 0.8419, 0.505, 0.0155], ["N", 0.0038, 0.842, 0.0139], ["N", 0.0051, 0.335, 0.015], ["Ga", 0.1674, 0.6678, 0.0541], ["Ga", 0.3346, 0.0014, 0.0523], ["Ga", 0.1686, 0.1675, 0.0532], ["Ga", 0.3342, 0.5024, 0.0529], ["Ga", 0.5032, 0.8352, 0.0525], ["Ga", 0.5008, 0.3344, 0.0527], ["Ga", 0.6652, 0.6671, 0.0528], ["Ga", 0.8334, 0.0, 0.0534], ["Ga", 0.6663, 0.1661, 0.0527], ["Ga", 0.8341, 0.5, 0.0544], ["Ga", 0.0011, 0.8348, 0.0537], ["Ga", 0.0006, 0.3331, 0.0543], ["N", 0.0, 0.5, 0.0662], ["N", 0.1667, 0.8333, 0.0662], ["N", 0.0, 0.0, 0.0662], ["N", 0.1667, 0.3333, 0.0662], ["N", 0.3333, 0.6667, 0.0662], ["N", 0.3333, 0.1667, 0.0662], ["N", 0.5, 0.5, 0.0662], ["N", 0.6667, 0.8333, 0.0662], ["N", 0.5, 0.0, 0.0662], ["N", 0.6667, 0.3333, 0.0662], ["N", 0.8333, 0.6667, 0.0662], ["N", 0.8333, 0.1667, 0.0662], ["Ga", 0.0, 0.5, 0.1062], ["Ga", 0.1667, 0.8333, 0.1062], ["Ga", 0.0, 0.0, 0.1062], ["Ga", 0.1667, 0.3333, 0.1062], ["Ga", 0.3333, 0.6667, 0.1062], ["Ga", 0.3333, 0.1667, 0.1062], ["Ga", 0.5, 0.5, 0.1062], ["Ga", 0.6667, 0.8333, 0.1062], ["Ga", 0.5, 0.0, 0.1062], ["Ga", 0.6667, 0.3333, 0.1062], ["Ga", 0.8333, 0.6667, 0.1062], ["Ga", 0.8333, 0.1667, 0.1062], ["N", 0.1667, 0.6667, 0.1193], ["N", 0.3333, 1.0, 0.1193], ["N", 0.1667, 0.1667, 0.1193], ["N", 0.3333, 0.5, 0.1193], ["N", 0.5, 0.8333, 0.1193], ["N", 0.5, 0.3333, 0.1193], ["N", 0.6667, 0.6667, 0.1193], ["N", 0.8333, 1.0, 0.1193], ["N", 0.6667, 0.1667, 0.1193], ["N", 0.8333, 0.5, 0.1193], ["N", 0.0, 0.8333, 0.1193], ["N", 1.0, 0.3333, 0.1193], ["Ga", 0.1667, 0.6667, 0.1593], ["Ga", 0.3333, 1.0, 0.1593], ["Ga", 0.1667, 0.1667, 0.1593], ["Ga", 0.3333, 0.5, 0.1593], ["Ga", 0.5, 0.8333, 0.1593], ["Ga", 0.5, 0.3333, 0.1593], ["Ga", 0.6667, 0.6667, 0.1593], ["Ga", 0.8333, 1.0, 0.1593], ["Ga", 0.6667, 0.1667, 0.1593], ["Ga", 0.8333, 0.5, 0.1593], ["Ga", 0.0, 0.8333, 0.1593], ["Ga", 1.0, 0.3333, 0.1593], ["N", 0.0, 0.5, 0.1723], ["N", 0.1667, 0.8333, 0.1723], ["N", 0.0, 0.0, 0.1723], ["N", 0.1667, 0.3333, 0.1723], ["N", 0.3333, 0.6667, 0.1723], ["N", 0.3333, 0.1667, 0.1723], ["N", 0.5, 0.5, 0.1723], ["N", 0.6667, 0.8333, 0.1723], ["N", 0.5, 0.0, 0.1723], ["N", 0.6667, 0.3333, 0.1723], ["N", 0.8333, 0.6667, 0.1723], ["N", 0.8333, 0.1667, 0.1723], ["Ga", 0.0, 0.5, 0.2124], ["Ga", 0.1667, 0.8333, 0.2124], ["Ga", 0.0, 0.0, 0.2124], ["Ga", 0.1667, 0.3333, 0.2124], ["Ga", 0.3333, 0.6667, 0.2124], ["Ga", 0.3333, 0.1667, 0.2124], ["Ga", 0.5, 0.5, 0.2124], ["Ga", 0.6667, 0.8333, 0.2124], ["Ga", 0.5, 0.0, 0.2124], ["Ga", 0.6667, 0.3333, 0.2124], ["Ga", 0.8333, 0.6667, 0.2124], ["Ga", 0.8333, 0.1667, 0.2124], ["N", 0.1667, 0.6667, 0.2254], ["N", 0.3333, 1.0, 0.2254], ["N", 0.1667, 0.1667, 0.2254], ["N", 0.3333, 0.5, 0.2254], ["N", 0.5, 0.8333, 0.2254], ["N", 0.5, 0.3333, 0.2254], ["N", 0.6667, 0.6667, 0.2254], ["N", 0.8333, 1.0, 0.2254], ["N", 0.6667, 0.1667, 0.2254], ["N", 0.8333, 0.5, 0.2254], ["N", 0.0, 0.8333, 0.2254], ["N", 1.0, 0.3333, 0.2254], ["H", 0.3333, 1.0, 0.2463], ["H", 0.1667, 0.1667, 0.2463], ["H", 0.3333, 0.5, 0.2463], ["H", 0.5, 0.8333, 0.2463], ["H", 0.6667, 0.6667, 0.2463], ["H", 0.6667, 0.1667, 0.2463], ["H", 0.8333, 0.5, 0.2463], ["H", 0.0, 0.8333, 0.2463], ["H", 1.0, 0.3333, 0.2463], ["O", 0.3301, 0.3466, 0.7552], ["O", 0.862, 0.1795, 0.8383], ["O", 0.2436, 0.6972, 0.9247], ["Si", 0.7369, 0.2466, 0.9493], ["N", 0.5401, 0.5229, 0.6607], ["O", 0.5849, 0.7346, 0.74], ["O", 0.6474, 0.9333, 0.826], ["O", 0.8687, 0.052, 0.6561], ["N", 0.14, 0.9169, 0.7543], ["O", 0.731, 0.8239, 0.7848], ["N", 0.2573, 0.5915, 0.8217], ["O", 0.0793, 0.5029, 0.9693], ["Nb", 0.2546, 0.9956, 0.7849], ["O", 0.7705, 0.2154, 0.6726], ["O", 0.0037, 0.0332, 0.9646], ["O", 0.7348, 0.8579, 0.6113], ["O", 0.1432, 0.9636, 0.6514], ["N", 0.3548, 0.1981, 0.9593], ["Si", 0.1699, 0.1019, 0.6334], ["O", 0.2872, 0.5708, 0.8835], ["O", 0.2944, 0.9941, 0.7029], ["Nb", 0.359, 0.3851, 0.6784], ["N", 0.1968, 0.242, 0.6531], ["O", 0.2374, 0.526, 0.7601], ["O", 0.4776, 0.7646, 0.7851], ["O", 0.566, 0.1716, 0.7056], ["O", 0.1128, 0.954, 0.8106], ["Si", 0.875, 0.9452, 0.944], ["Si", 0.4135, 0.1484, 0.7141], ["Si", 0.6914, 0.1865, 0.7841], ["O", 0.7221, 0.8231, 0.8742], ["O", 0.8644, 0.2839, 0.7804], ["O", 0.1691, 0.3242, 0.9609], ["O", 0.4851, 0.5827, 0.6092], ["Si", 0.159, 0.8314, 0.6377], ["Nb", 0.2492, 0.4636, 0.8501], ["N", 0.2819, 0.1373, 0.8658], ["Nb", 0.5098, 0.3563, 0.7624], ["O", 0.2788, 0.507, 0.649], ["O", 0.8375, 0.6581, 0.9676], ["Nb", 0.9306, 0.7355, 0.6765], ["O", 0.0815, 0.612, 0.8815], ["O", 0.6383, 0.105, 0.8674], ["Si", 0.1504, 0.3534, 0.6385], ["O", 0.5859, 0.5445, 0.7776], ["Nb", 0.8922, 0.9009, 0.8843], ["O", 0.5673, 0.3284, 0.8617], ["O", 0.8826, 0.2376, 0.9605], ["Si", 0.6748, 0.6953, 0.762], ["O", 0.2876, 0.6565, 0.6061], ["Nb", 0.8355, 0.5013, 0.6313], ["O", 0.334, 0.9697, 0.9317], ["O", 0.0718, 0.5912, 0.7775], ["Si", 0.0075, 0.2013, 0.8494], ["Si", 0.695, 0.0885, 0.838], ["O", 0.0727, 0.3133, 0.7395], ["Si", 0.9387, 0.6121, 0.8886], ["O", 0.6439, 0.993, 0.7109], ["Si", 0.6331, 0.8899, 0.7941], ["O", 0.9695, 0.5091, 0.6088], ["N", 0.5084, 0.2315, 0.9102], ["Si", 0.246, 0.4091, 0.7399], ["O", 0.8003, 0.7948, 0.6629], ["O", 0.0124, 0.0322, 0.6139], ["O", 0.4439, 0.4762, 0.963], ["Nb", 0.6654, 0.2724, 0.8851], ["O", 0.8938, 0.4426, 0.7326], ["O", 0.4909, 0.7629, 0.6422], ["Si", 0.9508, 0.7217, 0.9446], ["Nb", 0.5361, 0.8781, 0.7408], ["O", 0.0791, 0.4247, 0.9198], ["Nb", 0.0043, 0.4206, 0.7585], ["O", 0.2952, 0.8322, 0.6494], ["O", 0.7608, 0.2542, 0.9174], ["O", 0.815, 0.459, 0.8802], ["O", 0.6301, 0.2844, 0.7746], ["O", 0.4938, 0.9716, 0.6111], ["Si", 0.6319, 0.0952, 0.6883], ["N", 0.7738, 0.6178, 0.6148], ["O", 0.3571, 0.8198, 0.9715], ["Si", 0.4384, 0.1344, 0.9389], ["O", 0.7433, 0.3733, 0.9658], ["Nb", 0.4066, 0.2991, 0.8822], ["N", 0.0161, 0.6854, 0.6495], ["O", 0.9219, 0.8353, 0.929], ["N", 0.3463, 0.8099, 0.7388], ["O", 0.6483, 0.1658, 0.8161], ["O", 0.3219, 0.3346, 0.9155], ["Si", 0.3773, 0.6202, 0.6259], ["Nb", 0.2734, 0.6767, 0.7894], ["Si", 0.8544, 0.0083, 0.6236], ["O", 0.3007, 0.4592, 0.709], ["O", 0.9343, 0.7466, 0.8779], ["N", 0.0018, 0.0495, 0.8575], ["O", 0.0711, 0.3395, 0.869], ["Nb", 0.1903, 0.842, 0.7262], ["O", 0.3386, 0.1799, 0.8024], ["Nb", 0.7956, 0.539, 0.721], ["O", 0.1143, 0.7921, 0.9596], ["Si", 0.0517, 0.3721, 0.9507], ["O", 0.8787, 0.0172, 0.9151], ["N", 0.0059, 0.7256, 0.7115], ["Si", 0.1696, 0.572, 0.9023], ["Si", 0.2658, 0.8171, 0.9451], ["O", 0.3978, 0.1458, 0.7476], ["O", 0.5686, 0.117, 0.9566], ["N", 0.6038, 0.4213, 0.7304], ["Si", 0.3303, 0.3341, 0.9481], ["O", 0.2927, 0.1483, 0.6116], ["N", 0.7879, 0.5449, 0.6813], ["Si", 0.4558, 0.8951, 0.6397], ["O", 0.6922, 0.3382, 0.6148], ["O", 0.7287, 0.8732, 0.961], ["Nb", 0.1919, 0.1261, 0.8321], ["O", 0.5411, 0.9979, 0.664], ["O", 0.009, 0.3407, 0.6515], ["Nb", 0.657, 0.667, 0.6389], ["O", 0.9425, 0.6131, 0.9224], ["N", 0.6411, 0.019, 0.772], ["O", 0.1533, 0.8476, 0.6062], ["N", 0.3888, 0.2642, 0.6964], ["N", 0.829, 0.144, 0.6146], ["O", 0.3032, 0.8646, 0.7973], ["N", 0.1521, 0.2761, 0.8271], ["Si", 0.8615, 0.1956, 0.6486], ["O", 0.4014, 0.4417, 0.8584], ["O", 0.1557, 0.3488, 0.6066], ["O", 0.7926, 0.6842, 0.7439]]}, "structure_after_r2scan": {"lattice_angstrom": [[9.567, 5.524, 0.0], [-9.567, 5.524, 0.0], [0.0, 0.0, 48.922]], "sites_fractional": [["Ga", 0.9981, 0.5028, 0.5727], ["Ga", 0.1664, 0.834, 0.5705], ["Ga", 0.0038, 0.0037, 0.5718], ["Ga", 0.1619, 0.3351, 0.5699], ["Ga", 0.3277, 0.6672, 0.5693], ["Ga", 0.3308, 0.1662, 0.5737], ["Ga", 0.4948, 0.5054, 0.5727], ["Ga", 0.6722, 0.8382, 0.5732], ["Ga", 0.4977, 0.9966, 0.5741], ["Ga", 0.6672, 0.334, 0.5765], ["Ga", 0.8254, 0.6626, 0.5758], ["Ga", 0.8313, 0.1724, 0.5766], ["N", 0.161, 0.6666, 0.5581], ["N", 0.3365, 0.0038, 0.5596], ["N", 0.1666, 0.1686, 0.5593], ["N", 0.3302, 0.5, 0.5581], ["N", 0.5032, 0.8333, 0.56], ["N", 0.5002, 0.3372, 0.5628], ["N", 0.6657, 0.6692, 0.5605], ["N", 0.8367, 0.0069, 0.5608], ["N", 0.664, 0.1673, 0.5619], ["N", 0.8283, 0.5005, 0.5605], ["N", 0.9933, 0.8313, 0.5611], ["N", 0.9927, 0.3341, 0.5598], ["Ga", 0.165, 0.6659, 0.5192], ["Ga", 0.335, 0.0013, 0.5203], ["Ga", 0.1671, 0.1667, 0.5198], ["Ga", 0.3335, 0.4999, 0.5192], ["Ga", 0.5015, 0.8343, 0.5203], ["Ga", 0.5011, 0.334, 0.5216], ["Ga", 0.6673, 0.6673, 0.5207], ["Ga", 0.8338, 0.0019, 0.5208], ["Ga", 0.6669, 0.1674, 0.5217], ["Ga", 0.8321, 0.5, 0.5211], ["Ga", 0.9978, 0.832, 0.5207], ["Ga", 0.9976, 0.333, 0.5204], ["N", 0.0, 0.5, 0.5073], ["N", 0.1667, 0.8333, 0.5073], ["N", 0.0, 0.0, 0.5073], ["N", 0.1667, 0.3333, 0.5073], ["N", 0.3333, 0.6667, 0.5073], ["N", 0.3333, 0.1667, 0.5073], ["N", 0.5, 0.5, 0.5073], ["N", 0.6667, 0.8333, 0.5073], ["N", 0.5, 0.0, 0.5073], ["N", 0.6667, 0.3333, 0.5073], ["N", 0.8333, 0.6667, 0.5073], ["N", 0.8333, 0.1667, 0.5073], ["Ga", 0.0, 0.5, 0.4673], ["Ga", 0.1667, 0.8333, 0.4673], ["Ga", 0.0, 0.0, 0.4673], ["Ga", 0.1667, 0.3333, 0.4673], ["Ga", 0.3333, 0.6667, 0.4673], ["Ga", 0.3333, 0.1667, 0.4673], ["Ga", 0.5, 0.5, 0.4673], ["Ga", 0.6667, 0.8333, 0.4673], ["Ga", 0.5, 0.0, 0.4673], ["Ga", 0.6667, 0.3333, 0.4673], ["Ga", 0.8333, 0.6667, 0.4673], ["Ga", 0.8333, 0.1667, 0.4673], ["N", 0.1667, 0.6667, 0.4543], ["N", 0.3333, 1.0, 0.4543], ["N", 0.1667, 0.1667, 0.4543], ["N", 0.3333, 0.5, 0.4543], ["N", 0.5, 0.8333, 0.4543], ["N", 0.5, 0.3333, 0.4543], ["N", 0.6667, 0.6667, 0.4543], ["N", 0.8333, 1.0, 0.4543], ["N", 0.6667, 0.1667, 0.4543], ["N", 0.8333, 0.5, 0.4543], ["N", 0.0, 0.8333, 0.4543], ["N", 1.0, 0.3333, 0.4543], ["Ga", 0.1667, 0.6667, 0.4143], ["Ga", 0.3333, 1.0, 0.4143], ["Ga", 0.1667, 0.1667, 0.4143], ["Ga", 0.3333, 0.5, 0.4143], ["Ga", 0.5, 0.8333, 0.4143], ["Ga", 0.5, 0.3333, 0.4143], ["Ga", 0.6667, 0.6667, 0.4143], ["Ga", 0.8333, 1.0, 0.4143], ["Ga", 0.6667, 0.1667, 0.4143], ["Ga", 0.8333, 0.5, 0.4143], ["Ga", 0.0, 0.8333, 0.4143], ["Ga", 1.0, 0.3333, 0.4143], ["N", 0.0, 0.5, 0.4012], ["N", 0.1667, 0.8333, 0.4012], ["N", 0.0, 0.0, 0.4012], ["N", 0.1667, 0.3333, 0.4012], ["N", 0.3333, 0.6667, 0.4012], ["N", 0.3333, 0.1667, 0.4012], ["N", 0.5, 0.5, 0.4012], ["N", 0.6667, 0.8333, 0.4012], ["N", 0.5, 0.0, 0.4012], ["N", 0.6667, 0.3333, 0.4012], ["N", 0.8333, 0.6667, 0.4012], ["N", 0.8333, 0.1667, 0.4012], ["Ga", 0.0, 0.5, 0.3612], ["Ga", 0.1667, 0.8333, 0.3612], ["Ga", 0.0, 0.0, 0.3612], ["Ga", 0.1667, 0.3333, 0.3612], ["Ga", 0.3333, 0.6667, 0.3612], ["Ga", 0.3333, 0.1667, 0.3612], ["Ga", 0.5, 0.5, 0.3612], ["Ga", 0.6667, 0.8333, 0.3612], ["Ga", 0.5, 0.0, 0.3612], ["Ga", 0.6667, 0.3333, 0.3612], ["Ga", 0.8333, 0.6667, 0.3612], ["Ga", 0.8333, 0.1667, 0.3612], ["N", 0.1667, 0.6667, 0.3481], ["N", 0.3333, 1.0, 0.3481], ["N", 0.1667, 0.1667, 0.3481], ["N", 0.3333, 0.5, 0.3481], ["N", 0.5, 0.8333, 0.3481], ["N", 0.5, 0.3333, 0.3481], ["N", 0.6667, 0.6667, 0.3481], ["N", 0.8333, 1.0, 0.3481], ["N", 0.6667, 0.1667, 0.3481], ["N", 0.8333, 0.5, 0.3481], ["N", 0.0, 0.8333, 0.3481], ["N", 1.0, 0.3333, 0.3481], ["H", 0.3333, 1.0, 0.3272], ["H", 0.1667, 0.1667, 0.3272], ["H", 0.3333, 0.5, 0.3272], ["H", 0.5, 0.8333, 0.3272], ["H", 0.6667, 0.6667, 0.3272], ["H", 0.6667, 0.1667, 0.3272], ["H", 0.8333, 0.5, 0.3272], ["H", 0.0, 0.8333, 0.3272], ["H", 1.0, 0.3333, 0.3272], ["Ga", 0.0034, 0.4967, 0.0026], ["Ga", 0.1599, 0.8247, 0.0006], ["Ga", 0.0037, 0.0041, 0.0003], ["Ga", 0.1706, 0.3343, 0.0019], ["Ga", 0.3328, 0.6761, 0.0002], ["Ga", 0.3376, 0.1655, 0.9988], ["Ga", 0.4957, 0.4958, 0.9984], ["Ga", 0.6754, 0.8334, 0.9986], ["Ga", 0.5022, 0.998, 0.9981], ["Ga", 0.6741, 0.3383, 0.0004], ["Ga", 0.831, 0.6621, 0.0037], ["Ga", 0.8389, 0.1674, 0.0026], ["N", 0.165, 0.6666, 0.0149], ["N", 0.3329, 0.9945, 0.0111], ["N", 0.1733, 0.1686, 0.0133], ["N", 0.3331, 0.5069, 0.0125], ["N", 0.5097, 0.8371, 0.0121], ["N", 0.5043, 0.3335, 0.0127], ["N", 0.6612, 0.6617, 0.013], ["N", 0.8363, 0.001, 0.0139], ["N", 0.6683, 0.1646, 0.0128], ["N", 0.8388, 0.4981, 0.0152], ["N", 0.0007, 0.8351, 0.0133], ["N", 0.0033, 0.3291, 0.0152], ["Ga", 0.1667, 0.6669, 0.054], ["Ga", 0.3337, 0.9995, 0.0523], ["Ga", 0.1677, 0.1667, 0.0531], ["Ga", 0.3338, 0.5017, 0.0528], ["Ga", 0.5023, 0.8347, 0.0524], ["Ga", 0.5008, 0.3339, 0.0526], ["Ga", 0.6644, 0.6659, 0.0529], ["Ga", 0.8333, 0.9997, 0.0533], ["Ga", 0.6665, 0.1662, 0.0529], ["Ga", 0.8338, 0.4991, 0.0541], ["Ga", 0.0007, 0.8342, 0.0533], ["Ga", 0.0005, 0.3327, 0.0543], ["N", 0.0, 0.5, 0.0662], ["N", 0.1667, 0.8333, 0.0662], ["N", 0.0, 0.0, 0.0662], ["N", 0.1667, 0.3333, 0.0662], ["N", 0.3333, 0.6667, 0.0662], ["N", 0.3333, 0.1667, 0.0662], ["N", 0.5, 0.5, 0.0662], ["N", 0.6667, 0.8333, 0.0662], ["N", 0.5, 0.0, 0.0662], ["N", 0.6667, 0.3333, 0.0662], ["N", 0.8333, 0.6667, 0.0662], ["N", 0.8333, 0.1667, 0.0662], ["Ga", 0.0, 0.5, 0.1062], ["Ga", 0.1667, 0.8333, 0.1062], ["Ga", 0.0, 0.0, 0.1062], ["Ga", 0.1667, 0.3333, 0.1062], ["Ga", 0.3333, 0.6667, 0.1062], ["Ga", 0.3333, 0.1667, 0.1062], ["Ga", 0.5, 0.5, 0.1062], ["Ga", 0.6667, 0.8333, 0.1062], ["Ga", 0.5, 0.0, 0.1062], ["Ga", 0.6667, 0.3333, 0.1062], ["Ga", 0.8333, 0.6667, 0.1062], ["Ga", 0.8333, 0.1667, 0.1062], ["N", 0.1667, 0.6667, 0.1193], ["N", 0.3333, 1.0, 0.1193], ["N", 0.1667, 0.1667, 0.1193], ["N", 0.3333, 0.5, 0.1193], ["N", 0.5, 0.8333, 0.1193], ["N", 0.5, 0.3333, 0.1193], ["N", 0.6667, 0.6667, 0.1193], ["N", 0.8333, 1.0, 0.1193], ["N", 0.6667, 0.1667, 0.1193], ["N", 0.8333, 0.5, 0.1193], ["N", 0.0, 0.8333, 0.1193], ["N", 1.0, 0.3333, 0.1193], ["Ga", 0.1667, 0.6667, 0.1593], ["Ga", 0.3333, 1.0, 0.1593], ["Ga", 0.1667, 0.1667, 0.1593], ["Ga", 0.3333, 0.5, 0.1593], ["Ga", 0.5, 0.8333, 0.1593], ["Ga", 0.5, 0.3333, 0.1593], ["Ga", 0.6667, 0.6667, 0.1593], ["Ga", 0.8333, 1.0, 0.1593], ["Ga", 0.6667, 0.1667, 0.1593], ["Ga", 0.8333, 0.5, 0.1593], ["Ga", 0.0, 0.8333, 0.1593], ["Ga", 1.0, 0.3333, 0.1593], ["N", 0.0, 0.5, 0.1723], ["N", 0.1667, 0.8333, 0.1723], ["N", 0.0, 0.0, 0.1723], ["N", 0.1667, 0.3333, 0.1723], ["N", 0.3333, 0.6667, 0.1723], ["N", 0.3333, 0.1667, 0.1723], ["N", 0.5, 0.5, 0.1723], ["N", 0.6667, 0.8333, 0.1723], ["N", 0.5, 0.0, 0.1723], ["N", 0.6667, 0.3333, 0.1723], ["N", 0.8333, 0.6667, 0.1723], ["N", 0.8333, 0.1667, 0.1723], ["Ga", 0.0, 0.5, 0.2124], ["Ga", 0.1667, 0.8333, 0.2124], ["Ga", 0.0, 0.0, 0.2124], ["Ga", 0.1667, 0.3333, 0.2124], ["Ga", 0.3333, 0.6667, 0.2124], ["Ga", 0.3333, 0.1667, 0.2124], ["Ga", 0.5, 0.5, 0.2124], ["Ga", 0.6667, 0.8333, 0.2124], ["Ga", 0.5, 0.0, 0.2124], ["Ga", 0.6667, 0.3333, 0.2124], ["Ga", 0.8333, 0.6667, 0.2124], ["Ga", 0.8333, 0.1667, 0.2124], ["N", 0.1667, 0.6667, 0.2254], ["N", 0.3333, 1.0, 0.2254], ["N", 0.1667, 0.1667, 0.2254], ["N", 0.3333, 0.5, 0.2254], ["N", 0.5, 0.8333, 0.2254], ["N", 0.5, 0.3333, 0.2254], ["N", 0.6667, 0.6667, 0.2254], ["N", 0.8333, 1.0, 0.2254], ["N", 0.6667, 0.1667, 0.2254], ["N", 0.8333, 0.5, 0.2254], ["N", 0.0, 0.8333, 0.2254], ["N", 1.0, 0.3333, 0.2254], ["H", 0.3333, 1.0, 0.2463], ["H", 0.1667, 0.1667, 0.2463], ["H", 0.3333, 0.5, 0.2463], ["H", 0.5, 0.8333, 0.2463], ["H", 0.6667, 0.6667, 0.2463], ["H", 0.6667, 0.1667, 0.2463], ["H", 0.8333, 0.5, 0.2463], ["H", 0.0, 0.8333, 0.2463], ["H", 1.0, 0.3333, 0.2463], ["O", 0.3095, 0.2987, 0.7516], ["O", 0.8418, 0.1365, 0.8325], ["O", 0.2143, 0.6679, 0.9215], ["Si", 0.7183, 0.2172, 0.9496], ["N", 0.5426, 0.528, 0.6612], ["O", 0.5669, 0.7065, 0.735], ["O", 0.6226, 0.8872, 0.8243], ["O", 0.881, 0.0521, 0.6557], ["N", 0.1351, 0.8871, 0.7618], ["O", 0.7037, 0.7813, 0.7813], ["N", 0.2576, 0.5175, 0.8217], ["O", 0.0629, 0.4841, 0.9684], ["Nb", 0.1854, 0.8923, 0.7978], ["O", 0.775, 0.2079, 0.6736], ["O", 0.9922, 0.014, 0.9637], ["O", 0.7408, 0.8589, 0.6109], ["O", 0.1595, 0.9727, 0.6493], ["N", 0.3401, 0.1727, 0.9603], ["Si", 0.1769, 0.106, 0.632], ["O", 0.2557, 0.5261, 0.8828], ["O", 0.2481, 0.9715, 0.6988], ["Nb", 0.3549, 0.3831, 0.6769], ["N", 0.1941, 0.2415, 0.6512], ["O", 0.2181, 0.4834, 0.7586], ["O", 0.4514, 0.7205, 0.7818], ["O", 0.5241, 0.1263, 0.6906], ["O", 0.0415, 0.862, 0.822], ["Si", 0.8593, 0.9186, 0.9445], ["Si", 0.39, 0.1202, 0.7045], ["Si", 0.6587, 0.1421, 0.7837], ["O", 0.672, 0.7682, 0.8776], ["O", 0.8287, 0.2367, 0.7778], ["O", 0.1565, 0.3072, 0.9615], ["O", 0.4819, 0.562, 0.6085], ["Si", 0.1801, 0.8412, 0.6379], ["Nb", 0.229, 0.402, 0.8523], ["N", 0.2313, 0.0676, 0.8745], ["Nb", 0.4956, 0.3136, 0.7549], ["O", 0.278, 0.5047, 0.6487], ["O", 0.8166, 0.6288, 0.968], ["Nb", 0.9444, 0.7296, 0.6773], ["O", 0.0423, 0.5658, 0.8805], ["O", 0.6351, 0.064, 0.8672], ["Si", 0.1474, 0.3533, 0.6379], ["O", 0.5605, 0.5041, 0.7695], ["Nb", 0.8441, 0.8487, 0.8862], ["O", 0.5201, 0.2417, 0.8614], ["O", 0.868, 0.2166, 0.9619], ["Si", 0.6518, 0.6604, 0.7569], ["O", 0.2948, 0.6557, 0.6056], ["Nb", 0.8379, 0.5046, 0.6322], ["O", 0.3138, 0.9378, 0.9335], ["O", 0.0483, 0.5231, 0.7835], ["Si", 0.9737, 0.1552, 0.8495], ["Si", 0.6749, 0.0444, 0.8362], ["O", 0.0504, 0.2659, 0.7393], ["Si", 0.9019, 0.5679, 0.889], ["O", 0.637, 0.9931, 0.7129], ["Si", 0.6052, 0.8439, 0.7923], ["O", 0.9748, 0.5109, 0.6097], ["N", 0.4926, 0.1941, 0.9122], ["Si", 0.2231, 0.3647, 0.7386], ["O", 0.8115, 0.7882, 0.6633], ["O", 0.0179, 0.0316, 0.6126], ["O", 0.4299, 0.4514, 0.9633], ["Nb", 0.6409, 0.2224, 0.885], ["O", 0.8994, 0.4269, 0.7324], ["O", 0.4962, 0.7462, 0.6396], ["Si", 0.929, 0.6885, 0.9447], ["Nb", 0.5202, 0.8519, 0.7388], ["O", 0.0533, 0.3921, 0.9197], ["Nb", 0.9827, 0.3733, 0.7586], ["O", 0.3215, 0.8498, 0.6502], ["O", 0.7378, 0.2069, 0.9181], ["O", 0.7736, 0.4149, 0.8811], ["O", 0.5926, 0.2364, 0.7744], ["O", 0.5092, 0.9675, 0.6102], ["Si", 0.6326, 0.0753, 0.6858], ["N", 0.7796, 0.6208, 0.6147], ["O", 0.3357, 0.779, 0.9696], ["Si", 0.4184, 0.1013, 0.9406], ["O", 0.7232, 0.3473, 0.9644], ["Nb", 0.375, 0.2376, 0.8846], ["N", 0.0354, 0.6968, 0.6492], ["O", 0.9043, 0.8064, 0.9298], ["N", 0.3341, 0.794, 0.7342], ["O", 0.6196, 0.1211, 0.816], ["O", 0.303, 0.3006, 0.9164], ["Si", 0.3771, 0.6046, 0.6241], ["Nb", 0.2526, 0.6095, 0.7916], ["Si", 0.8612, 0.0086, 0.6233], ["O", 0.2778, 0.428, 0.7083], ["O", 0.8917, 0.6996, 0.8787], ["N", 0.948, 0.9969, 0.8598], ["O", 0.0349, 0.2941, 0.8685], ["Nb", 0.1877, 0.8429, 0.7283], ["O", 0.2826, 0.0724, 0.8123], ["Nb", 0.7998, 0.5195, 0.7187], ["O", 0.0924, 0.7584, 0.9593], ["Si", 0.0357, 0.3502, 0.951], ["O", 0.8452, 0.9782, 0.9157], ["N", 0.0121, 0.7115, 0.7128], ["Si", 0.1397, 0.5344, 0.9006], ["Si", 0.2423, 0.7795, 0.9444], ["O", 0.3984, 0.1228, 0.7373], ["O", 0.5507, 0.0862, 0.9593], ["N", 0.6136, 0.3868, 0.7253], ["Si", 0.3167, 0.3085, 0.9486], ["O", 0.3, 0.1583, 0.6101], ["N", 0.8065, 0.5344, 0.6779], ["Si", 0.4727, 0.8863, 0.6383], ["O", 0.6975, 0.3427, 0.6144], ["O", 0.7164, 0.8488, 0.9623], ["Nb", 0.1368, 0.0465, 0.8406], ["O", 0.5889, 0.9688, 0.6609], ["O", 0.0082, 0.341, 0.6514], ["Nb", 0.6613, 0.6726, 0.64], ["O", 0.9129, 0.5755, 0.9227], ["N", 0.6099, 0.9764, 0.7719], ["O", 0.1837, 0.8537, 0.6061], ["N", 0.3832, 0.2533, 0.6902], ["N", 0.8353, 0.1439, 0.6146], ["O", 0.2608, 0.7757, 0.8056], ["N", 0.128, 0.2109, 0.831], ["Si", 0.865, 0.1918, 0.649], ["O", 0.3843, 0.3875, 0.8623], ["O", 0.1586, 0.3597, 0.6059], ["O", 0.7783, 0.6588, 0.7396]]}, "definitions": "The barrier for holes is the channel's valence edge less the insulator's, and that for electrons is the insulator's conduction edge less the channel's. By our own rule, the glass's valence edge passes over one filled level for every 20 anions, which in oxides usually puts it 0.2 to 0.7 eV under the highest, and with nitrogen can put it further. Its conduction edge passes over up to as many empty levels that are spread over fewer than ten atoms.", "run_times": ["r²SCAN and HSE06 on the channel's crystal (4 atoms): 11 s on 16 vCPUs (Intel Xeon).", "melt, quench and vibrations of the glass with PET-MAD, 6 runs (111 atoms): 1,052 to 2,644 s each on 4 vCPUs (AMD EPYC, Intel Xeon).", "r²SCAN relaxation of the glass in the DFT code, 6 runs (111 atoms): 188 to 698 s each on 16 vCPUs (AMD EPYC).", "levels of the glass in the DFT code, once with HSE06 and twice with dielectric-dependent PBE0, 6 runs (111 atoms): 223 to 380 s each on 16 vCPUs (AMD EPYC).", "melt and quench of the insulator on the channel with PET-MAD, 10 runs (296 atoms): 848 to 4,477 s each on 16 vCPUs (AMD EPYC, Intel Xeon).", "r²SCAN relaxation of the stack in the DFT code, 10 runs (386 atoms): 405 to 995 s each on 16 vCPUs (AMD EPYC, Intel Xeon)."]}